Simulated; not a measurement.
{"material": "P4₂/nmc HfO₂(001) on R-3c GaF₃(01-12)", "family": "junctions of semiconductors and insulators", "design": {"substrate": "GaF3", "film": "HfO2 P4_2/nmc", "fit": 1}, "method": "One abrupt interface between two stoichiometric slabs in vacuum, at 0 K, with the film strained to the substrate. Indices are on the axes of each space group's standard setting. Each crystal was relaxed beforehand in r²SCAN+rVV10 in VASP. The learned potential PET-MAD ranked its faces and endings, and with D3 chose the arrangement, and but for magnetic metals and some other magnets set the film's thinning and inner displacements and each slab's far face, which DFT holds as they are. r²SCAN+rVV10 in our DFT code (PAW, 480 eV, dipole correction) relaxed up to 6 Å on each side of the interface, and the same atoms of each slab alone, for up to three pairs of endings. The values are those of the pair with the highest work of separation less the cost of its two cuts, which is the potential's less what the bare slabs gain in DFT. Band edges are those of the unstrained bulk crystals in HSE06, plus any spin–orbit shift from r²SCAN in VASP, lined up by the atoms' potentials in each slab's middle, and followed to the interface along any field there.", "check_against_measurements": {"summary": "The valence offsets were compared with published measurements on 103 pairs, whatever face was measured, and the conduction offsets on 40, many of them derived from measured gaps. They were 0.91 and 0.93 eV off (root mean square). Half of the valence offsets were within 0.38 eV, but 19 missed by over 1 eV, and the worst by 3.9 eV. Sorted afterwards, those with a face that is said to be made neutral by a partly filled plane, or with a warning of a field, did no better than predicting no change, and those with a gap of over 6 eV were about 1.2 eV off. The work and the dipole are unchecked. About a fifth of the library was added after this comparison: most of its magnets, ordered alloys and semimetals, every crystal of over 24 atoms, and those with Pr, Nd or a noble gas.", "properties": {"valence offset": {"bar": "missed, with a mean error in a change of 0.92 eV, against a bar of 0.35 and 1.76 for predicting no change", "least_change_taken_as_resolved": "0.95 eV"}, "conduction offset": {"bar": "missed, with a mean error in a change of 0.70 eV, against a bar of 0.35 and 1.42 for predicting no change", "least_change_taken_as_resolved": "0.95 eV"}}}, "known_limit": "Our DFT code often warns that a k-mesh, which is shifted off Γ, lacks the crystal's symmetry. For 107 bulk crystals with that warning, the HSE06 gaps were within 0.1 eV of VASP's. Its effect on the slabs is untested.", "warnings": ["Nothing tests how far the two crystals would react in time, or whether this interface could be grown. Other faces, endings or oxygen contents can give very different values."], "caution": "Some of these results are doubtful; see the notes after them.", "substrate": {"formula": "GaF3", "space_group": "R-3c", "lattice_lengths_A": [4.829, 4.829, 13.186], "face": "(01-12)", "cells_in_the_ending": 1, "outer_planes_before_relaxing": "F, F₂ at 1.3 Å, Ga₂ at 1.8 Å, F₂ at 2.2 Å (the cut goes through a plane of F₂, and leaves it partly filled, with F)", "on_the_relaxed_bare_face": "each element's outermost atom lies at a depth of 0.0 Å for F and 1.6 Å for Ga", "hse06_gap_eV": 7.76, "r2scan_rvv10_gap_without_spin_orbit_coupling_eV": 6.19, "spin_orbit_coupling_included": true, "bare_ionisation_energy_eV": 13.36, "bare_electron_affinity_eV": 5.59}, "film": {"formula": "HfO2", "space_group": "P4_2/nmc", "lattice_lengths_A": [3.564, 3.564, 5.152], "face": "(001)", "cells_in_the_ending": 1, "outer_planes_before_relaxing": "O, Hf at 1.0 Å, O at 2.1 Å, O at 2.6 Å", "on_the_relaxed_bare_face": "each element's outermost atom lies at a depth of 0.0 Å for O and 0.9 Å for Hf", "note": "The lattice lengths are the unstrained crystal's, and the bare levels the strained film's.", "hse06_gap_eV": 6.3, "r2scan_rvv10_gap_without_spin_orbit_coupling_eV": 5.16, "spin_orbit_coupling_included": true, "bare_ionisation_energy_eV": 9.0, "bare_electron_affinity_eV": 2.7}, "fit": "2 cells of HfO₂(001) on 1 of GaF₃(01-12), with [1-10] along [2-1-10], in 25.1 Å² and 90 atoms; the film is strained by +3.3% and −4.2% in the plane and +0.9% along its normal", "values": {"valence_offset_eV": 2.18, "conduction_offset_eV": 0.72, "work_of_separation_J_per_m2": 1.98, "shortest_distance_across_A": 1.93, "interface_dipole_eV": -2.17, "alignment": "staggered (type II), with the lower conduction edge in GaF₃ and the higher valence edge in HfO₂"}, "standard_errors": {}, "definitions": {"valence_offset_eV": "The film's valence edge less the substrate's.", "conduction_offset_eV": "The film's conduction edge less the substrate's.", "work_of_separation_J_per_m2": "The energy to part the interface into two relaxed slabs, with the film still strained.", "shortest_distance_across_A": "The shortest distance between an atom of the substrate and one of the film.", "interface_dipole_eV": "How far joining raises the film's levels against the substrate's, from where a common vacuum level puts them."}, "search": ["the learned potential PET-MAD, with D3's dispersion, relaxed 32 placings, and has a work of separation of 1.88 J/m² for this one", "GaF₃ ends, before relaxing and in one cell of its face, in F, F₂ at 1.3 Å, Ga₂ at 1.8 Å, F₂ at 2.2 Å (the cut goes through a plane of F₂, and leaves it partly filled, with F)", "HfO₂ ends, before relaxing and in one cell of its face, in O, Hf at 1.0 Å, O at 2.1 Å, O at 2.6 Å"], "other_endings": [], "bonding": "shortest distance across 1.93 Å (O–Ga, the film's atom first); contacts within 1.17 times their covalent radii and 0.7 Å of both atoms' shortest: O–Ga 8.0 per nm² at 1.93–1.94 Å, Hf–F 11.9 per nm² at 2.06–2.30 Å", "structure": {"cell_A": [[4.829, 0.0, 0.0], [0.0, 5.205, 0.0], [0.0, 0.0, 53.76]], "symbols": "F F F Ga Ga F F F F F F Ga Ga F F F F F F Ga Ga F F F F F F Ga Ga F F F F F F Ga Ga F F F F F F Ga Ga F F F O Hf O O Hf O O Hf O O Hf O O Hf O O Hf O O Hf O O Hf O O Hf O O Hf O O Hf O O Hf O O Hf O O Hf O", "substrate_atoms": 48, "positions_from_the_learned_potential_A": [[1.8, 4.51, 7.29], [4.04, 0.24, 8.56], [3.49, 2.79, 8.51], [2.46, 4.38, 8.9], [4.83, 1.75, 9.23], [0.97, 3.29, 9.51], [1.56, 0.81, 9.5], [4.11, 1.61, 10.92], [3.03, 4.22, 10.76], [1.52, 2.46, 12.13], [0.89, 5.07, 12.12], [0.01, 1.45, 12.64], [2.43, 4.06, 12.57], [3.29, 0.45, 13.08], [3.95, 3.06, 13.08], [1.76, 3.87, 14.37], [0.66, 1.27, 14.37], [3.95, 4.69, 15.65], [3.29, 2.08, 15.65], [2.41, 3.69, 16.13], [0.0, 1.09, 16.13], [0.88, 2.69, 16.61], [1.54, 0.09, 16.61], [4.17, 0.91, 17.9], [3.07, 3.51, 17.9], [1.54, 1.72, 19.18], [0.88, 4.32, 19.18], [0.0, 0.72, 19.67], [2.41, 3.33, 19.67], [3.29, 4.93, 20.15], [3.95, 2.33, 20.15], [1.76, 3.15, 21.43], [0.66, 0.54, 21.43], [3.95, 3.96, 22.72], [3.29, 1.36, 22.72], [2.41, 2.96, 23.18], [0.01, 0.37, 23.18], [0.86, 1.98, 23.63], [1.54, 4.56, 23.7], [4.26, 0.31, 24.96], [2.93, 2.65, 24.98], [1.37, 1.12, 26.39], [0.68, 3.63, 26.4], [4.71, 0.06, 26.8], [2.27, 2.73, 26.77], [3.09, 4.37, 26.68], [3.88, 1.76, 27.32], [2.03, 0.11, 28.51], [4.5, 3.05, 46.47], [0.87, 4.35, 45.53], [2.09, 3.05, 44.59], [4.5, 3.04, 43.84], [0.86, 1.73, 42.87], [2.08, 3.02, 41.88], [4.5, 3.01, 41.25], [0.87, 4.32, 40.24], [2.08, 3.02, 39.21], [4.49, 3.02, 38.67], [0.87, 1.72, 37.64], [2.08, 3.02, 36.62], [4.49, 3.02, 36.07], [0.87, 4.32, 35.04], [2.24, 3.22, 34.1], [4.59, 2.93, 33.33], [0.85, 1.62, 32.22], [2.17, 3.02, 31.45], [4.72, 2.49, 30.44], [1.1, 4.11, 29.91], [2.11, 2.74, 28.7], [2.08, 0.44, 46.47], [3.29, 1.75, 45.53], [4.5, 0.45, 44.59], [2.09, 0.44, 43.84], [3.27, 4.33, 42.87], [4.5, 0.41, 41.88], [2.09, 0.41, 41.25], [3.28, 1.72, 40.24], [4.49, 0.42, 39.21], [2.08, 0.42, 38.67], [3.28, 4.32, 37.64], [4.49, 0.42, 36.62], [2.08, 0.42, 36.07], [3.28, 1.72, 35.04], [4.43, 0.34, 34.02], [2.06, 0.59, 33.49], [3.24, 4.37, 32.57], [4.73, 5.17, 31.41], [2.28, 0.37, 30.92], [3.37, 1.34, 29.53], [4.52, 5.05, 28.73]], "relaxed_positions_A": [[1.8, 4.51, 7.29], [4.04, 0.24, 8.56], [3.49, 2.79, 8.51], [2.46, 4.38, 8.9], [4.83, 1.75, 9.23], [0.97, 3.29, 9.51], [1.56, 0.81, 9.5], [4.11, 1.61, 10.92], [3.03, 4.22, 10.76], [1.52, 2.46, 12.13], [0.89, 5.07, 12.12], [0.01, 1.45, 12.64], [2.43, 4.06, 12.57], [3.29, 0.45, 13.08], [3.95, 3.06, 13.08], [1.76, 3.87, 14.37], [0.66, 1.27, 14.37], [3.95, 4.69, 15.65], [3.29, 2.08, 15.65], [2.41, 3.69, 16.13], [0.0, 1.09, 16.13], [0.88, 2.69, 16.61], [1.54, 0.09, 16.61], [4.17, 0.91, 17.9], [3.07, 3.51, 17.9], [1.54, 1.72, 19.18], [0.88, 4.32, 19.18], [0.0, 0.72, 19.67], [2.41, 3.33, 19.67], [3.29, 4.93, 20.15], [3.95, 2.33, 20.15], [1.76, 3.15, 21.43], [0.66, 0.54, 21.43], [3.95, 3.96, 22.72], [3.29, 1.36, 22.72], [2.41, 2.96, 23.19], [0.01, 0.37, 23.18], [0.86, 1.99, 23.62], [1.54, 4.56, 23.69], [4.27, 0.31, 24.96], [2.92, 2.64, 24.98], [1.37, 1.12, 26.39], [0.69, 3.64, 26.38], [4.71, 0.06, 26.8], [2.26, 2.73, 26.76], [3.1, 4.36, 26.67], [3.88, 1.76, 27.31], [2.05, 0.11, 28.51], [4.57, 3.16, 46.46], [0.95, 4.47, 45.52], [2.16, 3.17, 44.58], [4.58, 3.16, 43.83], [0.94, 1.85, 42.86], [2.16, 3.13, 41.87], [4.58, 3.13, 41.24], [0.94, 4.44, 40.23], [2.15, 3.14, 39.2], [4.57, 3.14, 38.66], [0.94, 1.84, 37.63], [2.15, 3.14, 36.61], [4.57, 3.14, 36.06], [0.94, 4.44, 35.03], [2.21, 3.24, 34.07], [4.55, 2.91, 33.31], [0.86, 1.63, 32.21], [2.17, 3.03, 31.44], [4.73, 2.5, 30.43], [1.11, 4.12, 29.91], [2.1, 2.73, 28.69], [2.16, 0.56, 46.46], [3.36, 1.86, 45.52], [4.58, 0.57, 44.58], [2.16, 0.56, 43.83], [3.35, 4.45, 42.86], [4.57, 0.53, 41.87], [2.16, 0.53, 41.24], [3.36, 1.84, 40.23], [4.57, 0.54, 39.2], [2.15, 0.54, 38.66], [3.36, 4.44, 37.63], [4.57, 0.54, 36.61], [2.15, 0.54, 36.06], [3.36, 1.84, 35.03], [4.42, 0.36, 34.01], [2.04, 0.58, 33.49], [3.25, 4.39, 32.57], [4.75, 5.17, 31.4], [2.3, 0.38, 30.93], [3.38, 1.35, 29.52], [4.54, 5.06, 28.72]], "largest_force_eV_per_A": 0.071}, "notes_on_the_results": {"warnings": ["GaF₃'s bare levels, and so the dipole, are those of its partly filled plane, and may be far from a real surface's. So may the line-up, where the crystals hardly bond.", "The joined cell has rearranged, moving an atom of F in GaF₃ by 1.4 Å, and another search could end elsewhere.", "The crystals have begun to react or mix, and the values include that. These atoms have lost at least half of their shortest bonds to their own crystal, and are bonded to the other: 1 F of GaF₃ (from Ga to Hf).", "The calculated cell of GaF₃ differs in shape from its measured one by over 5%, so the fit and the strains may not be the real crystal's."]}, "run_times": ["structure search with the learned potential PET-MAD and D3 (90 atoms): 274 s on 16 vCPUs (AMD EPYC).", "r²SCAN+rVV10 potentials and edges of a bulk crystal in our DFT code, 2 runs (6 to 8 atoms): 4 to 7 s each on 16 vCPUs (AMD EPYC).", "HSE06 band edges of a bulk crystal in our DFT code, 2 runs (6 to 8 atoms): 7 to 15 s each on 16 vCPUs (AMD EPYC, Intel Xeon).", "r²SCAN+rVV10 relaxation of a slab in our DFT code, 3 runs (42 to 90 atoms): 28 to 414 s each on 16 vCPUs (AMD EPYC, Intel Xeon).", "r²SCAN+rVV10 single point of a slab in our DFT code, 3 runs (42 to 90 atoms): 22 to 195 s each on 16 vCPUs (AMD EPYC, Intel Xeon)."]}